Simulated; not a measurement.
{"formula": "In3AlN4", "space_group": "Cm", "property": "point defect", "of": {"defect": "C on N's site", "site": ["N", "2a", 0.1964, 0, 0.2227]}, "method": {"name": "HSE06 supercell at one k-point, with the atoms held where r²SCAN left them after a search in PBEsol, and corrected for its size", "program": "VASP 6.6.1, with our DFT code for the band gap and the permittivities, and pydefect 0.10.1 for the correction", "known_error": "Only two deep acceptors' levels were checked, which were 0.06 and 0.13 eV deeper than measured."}, "notes": ["VASP then ran HSE06 on six of the defect's structures and on the perfect cell, with the atoms held. Those are the states that were stable in r²SCAN or might become so, and the hybrid hasn't tested any other charge. The valence-band top is the perfect cell's highest level, moved by r²SCAN's step from its k-point to the true top, and the gap of 1.4 eV is HSE06's by our DFT code.", "Only the nearest neighbours are listed, so longer bonds may be left out."], "caution": "Some of these results are doubtful; see the notes after them.", "structure": {"cell": {"a": 12.596, "b": 3.421, "c": 5.952, "beta": 117.86}, "sites": [["In", "2a", 0, 0, 0], ["In", "2a", 0.2424, 0, 0.9055], ["In", "2a", 0.4867, 0, 0.4897], ["Al", "2a", 0.7442, 0, 0.4169], ["N", "2a", 0.1964, 0, 0.2227], ["N", "2a", 0.4326, 0, 0.0973], ["N", "2a", 0.6818, 0, 0.6555], ["N", "2a", 0.9157, 0, 0.5901]], "relaxed_in": "r²SCAN", "starting_structure": "an ordered model of a disordered alloy, made by putting other elements into a structure from the Materials Project or the Crystallography Open Database and relaxing it with the learned potential PET-OMat"}, "values": {"host_band_gap_eV": 1.41, "stable_charges": [3, -1], "further_charges_may_be_stable": true, "transition_levels": [{"charges": "+3/-1", "above_valence_band_eV": 0.95, "below_conduction_band_eV": 0.46}]}, "ground_state": {"method": "r²SCAN", "program": "our DFT code", "energy_above_hull_meV_per_atom": 69, "magnetic_order": "none"}, "notes_on_the_results": {"notes": ["Charges from +3 to −1 were calculated, in a supercell of 72 atoms whose images lie 10.3 Å apart. There, at one mean-value k-point, away from Γ, VASP relaxed 19 defect structures with PBEsol, and then, with r²SCAN, the best at each charge that the defect held. A relaxation stops, often at its first step in the second functional, once it is predicted to gain under 4 meV more in the first or 8 meV in the second, and that gain is counted. One that runs out of steps may have up to 50 meV left. The size correction (after Kumagai and Oba) uses a static permittivity of 11.2 to 12.2 by axis. Of three sites it is on the one that is lowest at a charge of −1, by 0.25 and 0.27 eV in PBEsol. Its other charges were started only there, and on another site its levels may differ. Of the four sites that N has, only three were calculated.", "As the Fermi level rises through the gap, the defect's charge goes from +3 to −1. (+3/−1) lies 0.95 eV above the valence-band top and 0.46 eV below the conduction-band bottom. It takes more than one electron at once (negative U), and there the charge +2 lies 0.15 eV higher, +1 lies 0.58 eV higher and 0 lies 0.07 eV higher.", "Counting from the valence-band top, the study from r²SCAN's energies, in the same gap, has (+3/+2) at 0.84 eV; (+2/0) unsettled at 0.91 eV; (0/−1) at 1.02 eV. That study's energy at a charge of +2 isn't plain r²SCAN's, whose self-interaction tends to spread a carrier. The trapped electron's energy is taken from its orbital, as calculated in the same structure without that carrier. Not all of that study's levels are settled.", "At a charge of −1, it has 2 Al at 2.02 Å and 2 In at 2.18 Å, where N had 2 Al at 1.99 Å and 2 In at 2.19 to 2.22 Å. At a charge of +3, it has 1 N at 1.18 Å and 1 Al at 2.02 Å, where N had 2 Al at 1.99 Å and 2 In at 2.19 to 2.22 Å, and lies 0.5 Å off the site, and one N atom has moved 2.9 Å towards the defect's site.", "At a charge of +2, HSE06 leaves a force of 1.5 eV/Å, net of any in the perfect cell, on an atom of a localised state that misses being stable by 0.15 eV, so that state might gain up to some tenths of an eV by relaxing. With self-interaction taken out, the study in r²SCAN traps an electron 0.57 eV from the conduction-band bottom, at a charge of +2. Methods can differ by half an eV or more on such a carrier, even on one structure.", "The remaining notes are on the crystal's structure and ground state.", "At its size, the gap in r²SCAN is typically 20 to 40% too narrow, by our tests, and can be under half the real one."]}, "run_times": {"this_property": ["Our DFT code, r²SCAN single point (8 atoms, 80 k-points): 5 s on 4 vCPUs (AMD EPYC).", "Our DFT code, HSE06 single point (8 atoms, 135 k-points): 39 s on 16 vCPUs (AMD EPYC).", "Our DFT code, r²SCAN single point with band energies (8 atoms, 225 k-points, bands at 4 k-points): 9 s on 4 vCPUs (AMD EPYC).", "Our DFT code, r²SCAN DFPT Γ-point phonons, permittivity and Born charges with their ground state (8 atoms, 384 k-points, 384-point k-mesh for the density and further k-points of its own for the field's response): 61 s on 16 vCPUs (AMD EPYC).", "pydefect, finite-size charge corrections, 29 runs: 2 to 3 s each on 4 vCPUs, summing to 62 s.", "Its runs, timed or not, include those on the perfect crystal, and the semilocal search for the defect's structures."]}}